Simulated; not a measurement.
{"formula": "TiFeIrSn", "space_group": "F-43m", "property": "plasma frequency and Fermi velocity", "method": {"name": "r²SCAN", "program": "The DFT code and BoltzTraP2 26.3.1", "known_error": "In our tests on 28 metals, its plasma frequencies missed the measured ones by 13% in the median and were mostly too high, most of all in the magnets Fe and FeSn, at 1.7 and 2.6 times the measured."}, "notes": ["BoltzTraP2 interpolated the bands from 396 irreducible k-points. The sums over the Fermi surface are at 300 K, without spin–orbit coupling, averaged over magnetic domains. The plasma frequency is Drude's, unscreened. All electrons are taken to have one mean free path λ, which isn't calculated. Correlations that make electrons heavier are left out.", "These are the figures of the magnetic order that is given, and can change much with that order.", "The remaining notes are on the crystal's structure and ground state.", "r²SCAN puts the magnetic metals Cr, Fe and Co too low in energy beside many of their compounds, so one that has been made can seem unstable, most of all where that element is among its competing phases.", "r²SCAN can give a metal moments that are too large, or that the real one lacks, and can choose the wrong order."], "caution": "The crystal's structure or ground state is in some doubt; see the notes after the results.", "structure": {"cell": {"a": 6.244}, "sites": [["Ti", "4a", 0, 0, 0], ["Fe", "4c", 0.25, 0.25, 0.25], ["Ir", "4d", 0.75, 0.75, 0.75], ["Sn", "4b", 0.5, 0.5, 0.5]], "relaxed_in": "r²SCAN", "starting_structure": "a calculated one from the Open Quantum Materials Database"}, "values": {"plasma_frequency_eV": 2.98, "rms_fermi_velocity_1e5_m_per_s": 3.99, "resistivity_times_mean_free_path_1e-16_ohm_m2": 22.4}, "ground_state": {"method": "r²SCAN", "program": "dft", "energy_above_hull_meV_per_atom": 106, "magnetic_order": "antiferromagnetic"}, "notes_on_the_results": {"notes": ["On their own k-mesh, these sums have 0.32 states per eV and atom at the Fermi level.", "The remaining notes are on the crystal's structure and ground state.", "In its magnetic order, a distortion strains the crystal by up to 0.9%, which is averaged out in the structure that is given."]}, "run_times": {"this_property": ["r²SCAN single point with band energies, 5 runs (8 atoms, 720 k-points, spin-polarised): from 14 s (bands at 168 k-points) to 62 s (bands at 320 k-points) on 16 vCPUs, summing to 2.4 min.", "BoltzTraP2, band interpolation and Boltzmann transport, 3 runs (8 atoms, 8 bands): from 3 s (168 irreducible k-points) to 4 s (396 irreducible k-points) on 4 vCPUs (Intel Xeon), summing to 11 s.", "Together these used 39 vCPU-minutes."]}}